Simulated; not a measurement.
{"formula": "V2Pd8Au", "space_group": "C2/m", "property": "magnetic moments under pressure", "method": {"name": "r²SCAN, from cells of slightly less and more volume with the shape and atoms relaxed, at 0 K", "program": "dft", "known_error": "In our tests of r²SCAN on three strongly magnetic metals, the net moment's fall with pressure was within 12% of the measured one in two of them, but three times too small in YFe₂, and in 29 crystals whose d ln m/d ln V was 1 or more, another meta-GGA found no magnetic order in half, and typically differed by a factor of two in the rest."}, "notes": ["The values leave out spin–orbit coupling.", "The remaining notes are on the crystal's structure and ground state.", "r²SCAN can give a metal moments that are too large, or that the real one lacks, and can choose the wrong order."], "caution": "The crystal's structure or ground state is in some doubt; see the notes after the results.", "structure": {"cell": {"a": 13.977, "b": 3.933, "c": 6.199, "beta": 105.75}, "sites": [["V", "4i", 0.2746, 0, 0.3545], ["Pd", "4i", 0.0992, 0, 0.4623], ["Pd", "4i", 0.1832, 0, 0.914], ["Pd", "4i", 0.3545, 0, 0.7958], ["Pd", "4i", 0.4514, 0, 0.2756], ["Au", "2a", 0, 0, 0]], "relaxed_in": "r²SCAN", "starting_structure": "a calculated one from the Alexandria database"}, "values": {"log_moment_slope_with_log_volume": 1.72, "hydrostatic_bulk_modulus_GPa": 176}, "ground_state": {"method": "r²SCAN", "program": "dft", "energy_above_hull_meV_per_atom": 16, "magnetic_order": "antiferromagnetic", "kind_of_order_is_decided_in_this_method": false}, "notes_on_the_results": {"notes": ["With 2% less and more volume (steps of 0.02 in ln V), and the shape and atoms relaxed, in the same magnetic order, the pressure changes by +3.72 and −3.32 GPa, which is a bulk modulus of 176 GPa. Each 1% of volume changes a by 0.31%, b by 0.35% and c by 0.34%, and the angles too.", "The integral of the spin density's size, which is 0.37 μB per atom, changes by −3.48% when squeezed and by +3.40% when stretched, so d ln m/d ln V is 1.72.", "The remaining notes are on the crystal's structure and ground state.", "The magnetic order is undecided, since the lowest states are too close to rank with confidence."]}, "run_times": {"this_property": ["r²SCAN relaxation in a fixed cell, 9 runs (22 atoms, 320 k-points, spin-polarised): from 2.3 min (1 step) to 6.1 min (2 steps) on 16 vCPUs (Intel Xeon), summing to 38 min."]}}